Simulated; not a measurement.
{"material": "amorphous Al₇₅Mg₁₉La₆ oxide", "nominal_atomic_percent": {"Al": 31.19, "La": 2.49, "Mg": 7.9, "O": 58.42}, "how_its_cells_were_made": "The learned potential PET-MAD-S 1.6 cooled 6 melts of about 101 atoms (starting temperature 3100 to 3400 K) at 67 to 75 K/ps, with its pressure corrected to DFT's, to 45% of their starting temperature, and then to 300 K in a few ps. VASP, in r²SCAN+rVV10 without spin, then relaxed each glass's atoms and volume at 0 K. Springs kept the hot anions from pairing. So fast a quench leaves more disorder than a real glass has, and the composition may really crystallise or unmix.", "cell": "Number 1 of 6. One cell's values scatter about the glass's.", "atoms_in_the_cell": {"Al": 31, "La": 3, "Mg": 8, "O": 59}, "structure": {"method": "A learned potential's quench, last relaxed in r²SCAN+rVV10 by our DFT code.", "cubic_cell_side_angstrom": 10.446, "positions_angstrom": {"Al": [[6.88, 6.78, 10.29], [4.45, 5.92, 4.96], [4.25, 0.02, 5.61], [9.75, 10.41, 5.66], [1.95, 6.02, 3.72], [2.4, 4.68, 6.02], [1.65, 9.32, 4.5], [6.54, 5.94, 3.38], [3.31, 3.4, 9.83], [7.76, 2.76, 7.07], [1.8, 6.18, 8.74], [0.21, 0.66, 9.75], [10.26, 1.96, 1.62], [5.45, 1.79, 2.1], [8.48, 8.73, 8.25], [2.56, 1.12, 1.92], [8.5, 5.58, 8.03], [6.4, 3.23, 10.04], [9.97, 7.72, 0.2], [8.03, 0.62, 3.15], [0.68, 9.23, 8.11], [9.09, 3.14, 9.87], [8.42, 5.03, 1.6], [6.35, 8.11, 5.6], [1.95, 1.93, 4.89], [1.72, 8.7, 1.89], [7.54, 0.43, 0.26], [3.9, 7.91, 9.85], [4.45, 2.47, 6.95], [0.78, 5.14, 0.67], [3.06, 3.73, 2.54]], "La": [[9.58, 3.68, 4.68], [9.39, 7.58, 3.47], [5.2, 8.75, 2.32]], "Mg": [[7.01, 0.41, 5.73], [5.66, 3.12, 4.45], [0.68, 3.65, 8.1], [5.84, 9.63, 8.29], [0.36, 6.9, 6.31], [5.06, 5.44, 8.03], [3.33, 0.41, 8.48], [3.36, 7.83, 6.94]], "O": [[1.97, 5.14, 2.06], [1.96, 2.36, 3.17], [3.43, 2.32, 8.43], [4.26, 0.53, 2.08], [9.66, 9.75, 7.27], [3.06, 4.59, 4.21], [1.33, 3.22, 5.9], [2.76, 6.45, 5.52], [10.44, 8.65, 1.65], [1.08, 0.94, 0.88], [7.1, 8.97, 6.94], [1.52, 0.18, 8.61], [2.06, 10.11, 2.93], [9.75, 6.14, 1.35], [6.86, 5.78, 8.79], [0.17, 8.62, 5.16], [3.06, 2.68, 0.96], [8.44, 10.01, 4.48], [0.96, 6.75, 10.17], [3.68, 1.72, 5.34], [7.55, 2.7, 8.79], [9.59, 4.7, 9.11], [1.89, 4.48, 9.68], [7.45, 10.01, 9.23], [9.07, 1.33, 0.38], [10.29, 2.18, 8.92], [1.27, 5.31, 7.28], [9.11, 7.11, 7.41], [7.0, 6.23, 1.56], [5.54, 7.88, 10.45], [9.38, 1.76, 3.09], [4.81, 3.31, 2.68], [8.48, 4.33, 6.69], [4.9, 0.57, 7.18], [8.17, 4.94, 3.33], [1.86, 7.73, 3.35], [4.02, 9.07, 8.56], [5.91, 4.96, 4.71], [8.66, 1.58, 6.09], [1.51, 7.78, 7.72], [5.59, 9.63, 4.85], [4.8, 6.76, 3.37], [7.18, 7.43, 4.21], [10.22, 3.63, 1.05], [4.94, 4.08, 9.66], [3.08, 8.5, 0.83], [3.56, 6.52, 8.8], [6.16, 2.54, 6.32], [10.16, 9.26, 9.6], [2.97, 9.33, 5.67], [8.37, 7.6, 9.88], [7.4, 10.05, 1.83], [6.2, 1.68, 0.48], [7.74, 3.86, 0.53], [0.9, 0.56, 5.15], [6.6, 1.6, 3.51], [4.01, 4.25, 6.72], [0.33, 5.75, 4.52], [5.14, 7.02, 6.31]]}}, "density": {"method": "The volume that VASP's r²SCAN+rVV10 gave after the learned potential's quench.", "known_error": "It was 4% from the measured density (root mean square) in 45 oxide glasses and dense films.", "g_per_cm3": 3.48}, "thermal_conductivity": {"method": "Calculated by the harmonic theory of Allen and Feldman, in r²SCAN+rVV10 without spin, by our plane-wave PAW DFT code. That relaxed the cell's atoms again at its volume, to 0.003 eV/Å, and found its force constants by perturbation theory, at 500 eV and Γ. They were interpolated to 4×4×4 wavevectors, with the long-ranged forces of the Born charges. A mode's diffusivity sums its couplings to the others by the heat flux, and we gave that sum's delta function a Gaussian's standard deviation of 1.4 meV, which is four spacings of the lower half of the modes. The modes have Bose–Einstein statistics, and the structure is frozen at every temperature. Anharmonicity, the long free paths of sound waves, any electrons' heat and a film's interfaces are left out.", "known_error": "It usually reads low, and it failed its check on films. For about 55 bulk oxide glasses at room temperature, it gave a median 0.8 of the measured value, and 0.65 to 1.1 for eight in ten. About a quarter of those were measured as diffusivities, which we multiplied by our own heat capacities. For 19 oxide and nitride films the median was 0.8 too, but that range was 0.5 to 1.6, and it predicted the changes between one laboratory's films no better than assuming none. In–Zn and In–Ga–Zn oxides read 0.45 to 0.75, and no oxide of Hf or Zr could be checked. Other temperatures are nearly unchecked, and the cold values can be much lower still, as Si₃N₄'s was at 100 K.", "at_300_k_w_per_m_k": 1.34, "along_x_y_and_z_at_300_k_w_per_m_k": [1.39, 1.34, 1.28], "by_temperature_w_per_m_k": {"100 K": 0.514, "150 K": 0.813, "200 K": 1.04, "250 K": 1.21, "300 K": 1.34, "400 K": 1.49, "500 K": 1.58, "600 K": 1.64}}, "dielectric_response": {"method": "Perturbation theory in r²SCAN+rVV10 by our DFT code, on a shifted 2×2×2 mesh, with the ions' part from the harmonic modes at Γ. One soft mode can dominate that part in a cell.", "known_error": "These weren't themselves checked against measurements. In 356 oxide cells both constants were a median 2% above those of a method in VASP, whose static constant erred by about 25% against measured oxides. That one was 1.6 to 1.8 times too high for five of nine films with much La or Zr, and only 0.4 to 0.6 of the four highest measured constants, those of Nb₂O₅, SrTa₂O₆, LaLuO₃ and a bismuth borate.", "electronic_dielectric_constant": 2.94, "static_dielectric_constant": 10.1, "mean_born_charges_e": {"Al": 2.72, "La": 3.9, "Mg": 2.02, "O": -1.9}}, "run_times": ["r²SCAN+rVV10 relaxation, perturbation theory with a field and Allen–Feldman sums in our DFT code (101 atoms): 382 s on 16 vCPUs (AMD EPYC)."]}